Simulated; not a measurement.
{"material": "amorphous SiO₂/largely crystalline HfO₂ with an oxide layer of 75% Ta and 25% V", "family": "dipole layers between amorphous silica and largely crystalline hafnia", "design": {"dopant": "Ta", "codopant": "V", "share": 25}, "added_cations_1e14_per_cm2": {"Ta": 5.44, "V": 1.81}, "method": "Learned potentials made this structure. NEP89 quenched the two films, and PET-MAD relaxed them, and then, with every mass set to 25 u, melted the middle of the stack at 5000 K, held it at 3200 K for 4.5 ps, cooled it to 1400 K in 9 ps and then to 100 K, and relaxed it. r²SCAN at 500 eV (PAW, Γ point, dipole correction) then relaxed it for up to 12 steps, towards 0.12 eV/Å. Atoms tagged 0 stayed where the potentials put them, and those tagged 2 moved as one body. The undoped stacks' and crystalline oxides' values were calculated beforehand in the DFT code, with the same PAW files. A threshold shift is the vacuum step of a blank, which is the same stack with a layer of HfO₂, less this stack's.", "check_against_measurements": "This method missed its check: for six elements, differences between mean shifts were 0.32 V off, where 0.25 was allowed and predicting no change gives 0.44. That supports a large change's direction, and not its size. The other quantities are unchecked. No measured shift was compared for V.", "limits": "There is no silicon channel, gate metal or fixed charge, and the layer was put at the interface by hand. The potentials have no explicit long-range electrostatics. PET-MAD's energies favour large dipoles more than r²SCAN's do, so it probably exaggerates differences between layers. The slab's free faces can set its gap. The melt's height is fixed by an assumed volume for each oxide, which the added thickness mostly repeats.", "note": "This is one small glass. Its step scatters from glass to glass by 0.6 to 1.2 V, depending on the layer, so only the mean of many is a prediction. A state's shares are as the DFT code divides it among the atoms, and another division would give other shares.", "zero_of_the_shifts": "The blank only adds HfO₂ to HfO₂, which should shift nothing, yet its vacuum step lies 0.26 ± 0.05 V from that of the stack with no layer, for an unknown cause. So the zero of these shifts is unsure by about that much, and those from the blank were mostly more negative than the measured ones. This layer's mean shift is negative from the blank and positive from the stack with no layer, so the calculation doesn't show which way it moves a threshold.", "threshold_shift_of_all_cells_V": {"mean": -0.199, "standard_error": 0.051, "cells": 126, "mean_from_the_stack_with_no_layer": 0.058}, "r2SCAN": {"vacuum_step_hafnia_less_silica_eV": -1.09, "slab_gap_eV": 2.692, "highest_filled_state_shares": {"O": 0.94, "Si": 0.01, "Hf": 0.02, "V": 0.0, "Ta": 0.04}, "lowest_empty_state_shares": {"O": 0.22, "Si": 0.0, "Hf": 0.02, "V": 0.74, "Ta": 0.01}, "threshold_shift_V": -0.055, "largest_force_left_eV_per_angstrom": 0.775, "dopants": {"Ta": {"effective_coordination_number": 4.7, "oxygen_bond_angstrom": 1.911, "share_of_its_oxygens_on_Si": 0.28, "share_of_its_oxygens_on_Hf": 0.6}, "V": {"effective_coordination_number": 3.53, "oxygen_bond_angstrom": 1.706, "share_of_its_oxygens_on_Si": 0.38, "share_of_its_oxygens_on_Hf": 0.38}}, "Si_O_Si_bridges": 42, "oxygens_on_one_Si": 12, "O_O_bonds": 0}, "structure_from_the_learned_potentials": {"cell_angstrom": [10.5, 10.5, 30.0], "elements": "O O O O O O O O O Si O O Si Si O Si Si Si O O O O O O O Si O O O O O Si O O O O O O O O O O Si Si Si O Si O O O Si O O O Si Si O O Si Si Si O Si O Si Si O O Si O Si Si O Hf O O Hf Hf Hf O O Hf Hf O O O O Hf O O O O Hf Hf Hf Hf Hf O O O O Hf Hf O O O Hf O Hf O O O Hf Hf O O Hf O O Hf O Hf O O O Hf Hf O O O O O O Hf O O O O O O O O O O O O O V O O O O O O Ta O Ta Ta O O O Ta Ta O Ta O O O V O O O", "tags": "0110111011010100010100100010011100100001110011011111110100010000010011112111221212211112112211111122211222221222112122222212122111112212221211111111111111111111111111111111", "positions_angstrom": [[2.528, 2.356, 7.948], [2.618, 7.722, 11.141], [9.724, 0.359, 10.729], [9.384, 2.866, 5.676], [4.318, 3.852, 14.364], [5.14, 7.072, 16.09], [9.699, 9.153, 13.778], [5.701, 1.542, 8.334], [4.796, 1.453, 10.709], [2.41, 8.502, 9.734], [9.777, 0.232, 5.945], [9.438, 8.172, 10.466], [1.121, 2.605, 8.722], [0.046, 1.66, 11.269], [4.651, 5.591, 5.406], [5.046, 5.304, 8.56], [5.757, 1.38, 6.721], [10.068, 9.535, 9.872], [10.267, 6.33, 7.761], [9.442, 2.842, 11.473], [6.161, 8.542, 8.063], [0.676, 4.146, 8.566], [4.916, 7.622, 12.458], [8.3, 8.687, 6.394], [2.06, 7.514, 8.546], [2.782, 2.344, 6.33], [3.699, 9.918, 11.979], [6.246, 7.569, 5.62], [6.214, 5.723, 7.528], [7.235, 6.805, 11.241], [1.193, 9.545, 9.867], [8.868, 6.761, 11.036], [2.756, 3.814, 5.642], [6.211, 10.37, 6.246], [7.232, 2.058, 10.48], [10.495, 1.789, 7.881], [9.468, 9.701, 8.4], [2.093, 6.323, 6.237], [4.251, 1.66, 6.108], [3.806, 9.136, 9.214], [1.197, 2.144, 10.256], [5.87, 9.356, 10.574], [6.706, 8.83, 6.566], [8.045, 3.649, 6.262], [3.463, 8.35, 12.381], [5.324, 3.182, 19.06], [3.29, 5.213, 6.224], [6.336, 5.765, 13.52], [0.697, 1.237, 12.709], [4.933, 6.724, 9.463], [5.1, 0.041, 11.467], [5.449, 3.946, 9.469], [5.897, 0.395, 12.882], [9.416, 6.719, 12.596], [1.117, 7.121, 7.275], [7.964, 2.28, 11.943], [1.428, 1.684, 5.681], [7.371, 4.934, 5.434], [9.78, 4.975, 8.527], [3.77, 3.072, 15.736], [6.162, 5.963, 5.923], [6.855, 2.518, 6.285], [9.676, 9.382, 6.829], [8.59, 4.231, 7.702], [10.389, 1.69, 6.249], [5.243, 8.372, 9.363], [3.717, 4.89, 7.754], [0.492, 8.458, 6.584], [6.421, 7.113, 12.64], [9.259, 5.541, 10.008], [5.788, 2.338, 9.741], [8.938, 7.712, 13.824], [3.527, 9.076, 24.594], [3.545, 4.21, 19.014], [10.413, 2.82, 20.479], [5.254, 5.763, 18.786], [1.778, 2.676, 24.164], [1.779, 7.924, 24.162], [0.226, 4.301, 18.987], [7.03, 6.635, 24.53], [10.228, 10.278, 17.556], [3.528, 5.26, 23.064], [5.279, 7.924, 24.163], [1.68, 0.419, 19.024], [3.931, 3.991, 17.022], [0.02, 0.244, 20.831], [6.925, 7.948, 20.51], [0.032, 0.011, 23.063], [0.164, 8.034, 20.831], [1.863, 5.515, 18.938], [0.026, 3.826, 24.588], [5.277, 9.391, 22.774], [1.76, 1.785, 20.502], [5.318, 1.731, 20.461], [5.176, 6.912, 20.514], [1.307, 1.166, 17.001], [6.928, 4.423, 19.084], [5.239, 0.313, 19.017], [0.029, 6.637, 24.53], [3.53, 1.386, 24.536], [1.779, 4.14, 22.772], [6.88, 9.499, 19.17], [3.47, 9.643, 19.17], [8.781, 9.395, 22.77], [1.781, 1.413, 22.582], [8.782, 6.666, 22.576], [8.778, 2.674, 24.157], [0.029, 9.078, 24.588], [8.758, 1.53, 20.515], [7.026, 3.824, 24.583], [5.275, 1.412, 22.576], [7.03, 1.385, 24.527], [8.917, 7.038, 20.479], [1.835, 6.878, 20.461], [5.278, 6.663, 22.579], [6.995, 0.294, 20.969], [5.277, 2.674, 24.157], [8.778, 4.143, 22.769], [8.784, 1.415, 22.574], [0.028, 5.26, 23.062], [1.781, 6.662, 22.579], [7.029, 0.008, 23.061], [1.92, 2.969, 18.713], [3.529, 3.827, 24.59], [2.17, 7.732, 16.379], [7.028, 5.26, 23.062], [3.529, 0.009, 23.068], [0.125, 5.519, 20.875], [9.925, 7.541, 18.299], [7.247, 8.313, 17.465], [3.578, 5.511, 20.877], [3.472, 0.309, 20.888], [1.781, 9.388, 22.77], [8.78, 7.927, 24.158], [6.916, 3.776, 15.231], [3.528, 6.635, 24.534], [0.029, 1.385, 24.534], [5.276, 4.141, 22.768], [3.548, 8.115, 20.689], [7.029, 9.076, 24.587], [6.888, 5.478, 20.897], [3.504, 2.826, 20.66], [7.3, 2.854, 20.465], [8.81, 9.099, 19.734], [9.137, 7.052, 15.286], [9.86, 1.6, 15.518], [7.241, 5.765, 17.275], [6.045, 4.118, 13.969], [1.788, 8.408, 18.989], [2.664, 8.305, 13.741], [8.838, 5.387, 19.131], [7.715, 3.149, 17.592], [6.842, 3.209, 12.662], [4.741, 9.513, 15.187], [5.836, 0.406, 14.808], [2.974, 10.31, 17.109], [10.096, 0.474, 14.036], [8.588, 1.648, 17.114], [1.187, 10.369, 15.181], [8.036, 0.744, 18.688], [4.849, 1.765, 15.543], [9.098, 6.401, 17.093], [2.705, 9.123, 15.518], [7.398, 0.531, 15.847], [0.146, 9.407, 19.203], [7.368, 8.11, 13.525], [10.19, 2.366, 17.892], [5.072, 8.277, 18.699], [5.942, 7.1, 17.436], [8.502, 1.169, 13.072], [10.258, 5.011, 17.052], [2.316, 2.386, 15.766]]}, "structure_after_r2SCAN": {"cell_angstrom": [10.5, 10.5, 30.0], "elements": "O O O O O O O O O Si O O Si Si O Si Si Si O O O O O O O Si O O O O O Si O O O O O O O O O O Si Si Si O Si O O O Si O O O Si Si O O Si Si Si O Si O Si Si O O Si O Si Si O Hf O O Hf Hf Hf O O Hf Hf O O O O Hf O O O O Hf Hf Hf Hf Hf O O O O Hf Hf O O O Hf O Hf O O O Hf Hf O O Hf O O Hf O Hf O O O Hf Hf O O O O O O Hf O O O O O O O O O O O O O V O O O O O O Ta O Ta Ta O O O Ta Ta O Ta O O O V O O O", "tags": "0110111011010100010100100010011100100001110011011111110100010000010011112111221212211112112211111122211222221222112122222212122111112212221211111111111111111111111111111111", "positions_angstrom": [[2.528, 2.356, 7.948], [2.613, 7.711, 11.044], [9.676, 0.361, 10.671], [9.384, 2.866, 5.676], [4.057, 3.584, 14.111], [5.003, 6.777, 15.869], [9.483, 8.923, 13.754], [5.701, 1.542, 8.334], [4.75, 1.486, 10.692], [2.407, 8.549, 9.68], [9.777, 0.232, 5.945], [9.569, 8.143, 10.457], [1.121, 2.605, 8.722], [0.016, 1.611, 11.302], [4.651, 5.591, 5.406], [5.046, 5.304, 8.56], [5.757, 1.38, 6.721], [10.094, 9.542, 9.855], [10.267, 6.33, 7.761], [9.41, 2.774, 11.61], [6.161, 8.542, 8.063], [0.676, 4.146, 8.566], [4.931, 7.77, 12.365], [8.3, 8.687, 6.394], [2.06, 7.514, 8.546], [2.782, 2.344, 6.33], [3.592, 9.936, 11.88], [6.246, 7.569, 5.62], [6.214, 5.723, 7.528], [7.251, 6.948, 11.072], [1.216, 9.617, 9.818], [8.879, 6.764, 10.958], [2.756, 3.814, 5.642], [6.211, 10.37, 6.246], [7.2, 2.088, 10.532], [10.495, 1.789, 7.881], [9.468, 9.701, 8.4], [2.093, 6.323, 6.237], [4.251, 1.66, 6.108], [3.792, 9.166, 9.123], [1.137, 2.152, 10.271], [5.819, 9.397, 10.493], [6.706, 8.83, 6.566], [8.045, 3.649, 6.262], [3.426, 8.354, 12.284], [5.235, 2.832, 18.798], [3.29, 5.213, 6.224], [5.81, 5.434, 12.662], [0.648, 1.022, 12.695], [4.908, 6.731, 9.445], [5.014, 0.035, 11.386], [5.452, 3.951, 9.46], [5.846, 0.266, 12.789], [9.385, 6.547, 12.499], [1.117, 7.121, 7.275], [7.937, 2.146, 12.01], [1.428, 1.684, 5.681], [7.371, 4.934, 5.434], [9.78, 4.975, 8.527], [3.632, 2.807, 15.518], [6.162, 5.963, 5.923], [6.855, 2.518, 6.285], [9.676, 9.382, 6.829], [8.59, 4.231, 7.702], [10.389, 1.69, 6.249], [5.211, 8.379, 9.324], [3.717, 4.89, 7.754], [0.492, 8.458, 6.584], [6.308, 6.957, 12.419], [9.24, 5.511, 9.98], [5.779, 2.345, 9.742], [8.862, 7.419, 13.78], [3.431, 8.716, 24.362], [3.442, 3.862, 18.757], [10.438, 2.487, 20.471], [5.125, 5.424, 18.532], [1.682, 2.316, 23.932], [1.683, 7.564, 23.929], [0.116, 3.898, 18.906], [6.934, 6.275, 24.298], [10.172, 9.945, 17.384], [3.431, 4.9, 22.831], [5.182, 7.564, 23.93], [1.568, 0.023, 18.904], [3.771, 3.757, 16.783], [-0.152, -0.148, 20.592], [6.81, 7.596, 20.306], [-0.064, -0.349, 22.831], [0.032, 7.656, 20.609], [1.752, 5.104, 18.772], [-0.07, 3.466, 24.355], [5.181, 9.031, 22.542], [1.717, 1.427, 20.326], [5.278, 1.403, 20.228], [5.058, 6.546, 20.288], [1.225, 0.902, 16.95], [6.801, 4.111, 18.812], [5.106, -0.029, 18.831], [-0.067, 6.277, 24.298], [3.433, 1.026, 24.304], [1.683, 3.78, 22.54], [6.749, 9.165, 18.982], [3.36, 9.283, 19.027], [8.684, 9.035, 22.538], [1.684, 1.053, 22.35], [8.685, 6.306, 22.344], [8.682, 2.314, 23.925], [-0.067, 8.718, 24.356], [8.731, 1.226, 20.226], [6.929, 3.464, 24.351], [5.179, 1.052, 22.344], [6.933, 1.025, 24.295], [8.778, 6.66, 20.252], [1.723, 6.519, 20.252], [5.182, 6.303, 22.346], [6.935, -0.025, 20.733], [5.18, 2.314, 23.925], [8.682, 3.783, 22.537], [8.688, 1.055, 22.342], [-0.068, 4.9, 22.83], [1.685, 6.302, 22.346], [6.932, -0.352, 22.829], [1.794, 2.53, 18.419], [3.432, 3.467, 24.357], [2.137, 7.431, 16.219], [6.931, 4.9, 22.83], [3.432, -0.351, 22.835], [0.01, 5.167, 20.669], [9.873, 7.094, 18.073], [6.936, 8.214, 17.131], [3.488, 5.152, 20.649], [3.379, -0.037, 20.706], [1.685, 9.028, 22.538], [8.684, 7.567, 23.926], [6.482, 4.403, 15.088], [3.432, 6.275, 24.302], [-0.068, 1.025, 24.301], [5.18, 3.781, 22.535], [3.427, 7.76, 20.522], [6.933, 8.716, 24.355], [6.791, 5.129, 20.634], [3.425, 2.481, 20.393], [7.247, 2.521, 20.159], [8.684, 8.672, 19.414], [9.192, 6.668, 15.161], [9.871, 1.385, 15.518], [7.212, 5.624, 17.198], [5.739, 4.061, 13.74], [1.694, 8.029, 18.786], [2.602, 8.187, 13.608], [8.772, 4.929, 18.927], [7.521, 2.884, 17.176], [6.858, 2.913, 12.938], [4.646, 9.355, 15.086], [5.764, 0.215, 14.684], [2.868, 10.056, 16.994], [10.035, 0.223, 14.007], [8.436, 1.354, 16.945], [1.082, 10.057, 15.064], [7.812, 0.395, 18.439], [4.865, 1.64, 15.409], [9.128, 5.894, 16.905], [2.635, 8.875, 15.426], [7.387, 0.253, 15.623], [0.046, 9.029, 19.004], [7.24, 7.563, 13.607], [9.858, 1.946, 18.123], [4.926, 7.919, 18.534], [5.833, 6.866, 17.2], [8.477, 0.93, 13.019], [10.226, 4.448, 16.89], [2.246, 2.003, 15.595]]}, "run_times": ["melt and quench of 2 cells with the learned potential PET-MAD, 64 runs (172 atoms): 2,149 to 5,078 s each on 4 vCPUs (AMD EPYC, Intel Xeon).", "r²SCAN relaxation, 128 runs (172 atoms): 144 to 738 s each on 16 vCPUs (AMD EPYC, Intel Xeon).", "HSE06 single point, 4 runs (172 atoms): 580 to 1,245 s each on 16 vCPUs (AMD EPYC, Intel Xeon)."]}